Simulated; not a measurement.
{"series": "Core levels after a step on bare TiN(100): MF₆ dissociates at its bond to F", "what_changes": "the central atom M", "about": "These values are gathered from the members' own records, and the series may have further members that aren't given here. A pair of members is compared in the methods that have both. The methods disagree on it if two put it in opposite orders, each by more than any stated margin, and it's otherwise too close to tell if one is within that margin. Signs are counted likewise. A percentage is null where the mean size is within the margin. Agreement between methods doesn't show that they're right.", "quantities": [{"quantity": "F 1s binding energy from the Fermi level, in eV", "methods_and_checks": ["Plane-wave PAW DFT in VASP 6.6.1, as the difference of total energies with and without a core hole, corrected on a surface for the hole's periodic images. Each functional takes the same structure, which r²SCAN+rVV10 in our DFT code relaxed, mostly from a learned potential's proposal. Each element's binding energies are tied to one measured line, so the functionals' agreement on their size shows little, and it's their changes between members that test them. The runs have a frozen core, and on our test molecules r²SCAN's 2p shifts of Al, Si, P and S were on average 6 to 7% larger than all-electron PySCF's, by up to 0.6 eV, and some metals' were off by as large a share or more. A small shift whose initial- and final-state parts nearly cancel can be off by a larger one. A member with unlike atoms of an element gives the sort that its note names. Unless the quantity names an element, that atom can be of another element from one member to the next, as the one that binds comes first. Outside metals each face has its own zero, its vacuum level, so a change of binding energy between faces includes that of their potentials, and spectra wouldn't show it as it stands. Members can differ in their site and coverage, and their own records have the known errors."], "members": [{"member": "Mo", "note": "1s of F, bonded to Ti of the surface; its own record has a doubt; its sort is unchecked against measurements", "r²SCAN": 683.88, "RPBE": 683.85, "PBEsol": 683.88}, {"member": "W", "note": "1s of F, bonded to Ti of the surface; its own record has a doubt; its sort is unchecked against measurements", "r²SCAN": 683.91, "RPBE": 683.86, "PBEsol": 683.89}], "agreement": {"margin": 0.1, "all methods": {"on_each_member's_sign": {"agree": 2, "disagree": 0}, "on_each_pair's_order": {"agree": 0, "disagree": 0, "too_close_to_tell": 1}}, "RPBE against r²SCAN": {"on_each_member's_sign": {"agree": 2, "disagree": 0}, "on_each_pair's_order": {"agree": 0, "disagree": 0, "too_close_to_tell": 1}, "mean_difference": -0.04, "mean_absolute_difference_as_percent_of_the_mean_size": 0.0, "mean_absolute_difference_in_changes_between_members_as_percent_of_their_mean_size": null}, "PBEsol against r²SCAN": {"on_each_member's_sign": {"agree": 2, "disagree": 0}, "on_each_pair's_order": {"agree": 0, "disagree": 0, "too_close_to_tell": 1}, "mean_difference": -0.01, "mean_absolute_difference_as_percent_of_the_mean_size": 0.0, "mean_absolute_difference_in_changes_between_members_as_percent_of_their_mean_size": null}}}]}